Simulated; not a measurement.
{"property": "capture of carriers at a defect's level", "host": "zinc-blende ZnSe", "formula": "ZnSe", "space_group": "F-43m", "defect": "Au on a site of Zn", "symbol": "Au_Zn", "level": "(0/-1)", "series": ["Capture at the levels of Au_Zn in zinc-blende ZnSe", "Capture at the (0/-1) level of Au_Zn in zinc-blende ZnSe, alone and with a neighbouring defect", "Capture at the (0/-1) level of defects on a site of Zn in zinc-blende ZnSe", "Capture at the (0/-1) level of Au on a cation's site, in several hosts"], "method": "Every value is calculated by DFT, and not measured, in our plane-wave PAW DFT code. Each is under its method's name: the screened hybrid HSE06; DD-r²SCAN, which is r²SCAN with a share of 1/ε∞ = 0.156 of unscreened exact exchange; the middle-range hybrid HISS; or plain r²SCAN, whose gap is too narrow. The cell has 216 sites, on r²SCAN's lattice, with one mean-value k-point and smooth cutoffs centred on 330 eV (HSE06 and HISS) and 420 eV (DD-r²SCAN and r²SCAN). The defect's runs and the band edges take large frozen cores for Se. Each charge's start came from a search of many sites, shapes and spins in r²SCAN and HSE06. HSE06 relaxed those starts. To find two states that a downhill path joins, one charge's structure is then given the other charge and relaxed. Each method relaxed both states at those spins, and followed each along the line through the minima, with closed shells kept unpolarised. Lower electronic states were searched for at both minima's structures, and not at the other points. The points take a looser SCF tolerance than the default, which moved a test's energy by under 0.2 meV. Where the carrier leaves its orbital on the defect, the difference of the two curves is extended as a straight line. Levels have Kumagai and Oba's correction (Phys. Rev. B 89, 195205), and count from that method's own band edges. The ions beyond the cell are added, as a second vibration that a point charge displaces, to the relaxation energies, Huang–Rhys factors, light, barriers and cross-sections. Cross-sections follow Alkauskas, Yan and Van de Walle (Phys. Rev. B 90, 075202), on each method's anharmonic curves. All take HSE06's electron–phonon coupling with the bands within 26 meV of the edge, uncorrected for the cell's charge, and a point charge's Sommerfeld factor at HSE06's harmonic mean mass. That analysis is by our own code. There is no spin–orbit coupling, dispersion term, vibrational entropy or narrowing of the gap by vibrations.", "lab_check": {"result": "This kind missed most of the marks that were set before it was compared with measurements. Only its levels passed. The figures are HSE06's, mostly for Si, Ge and GaN, and no gate oxide or silicon nitride was checked.", "levels": "Passed in HSE06 and DD-r²SCAN, and missed in the other two. 55 of 57 were found, and missed by 0.13 eV on average (10% of the gap), and by up to 0.67. DD-r²SCAN's missed by 0.13, HISS's by 0.18 and r²SCAN's by 0.28. Differences within a host missed by 0.14 eV, which is 90% of their mean size, though those over 0.2 eV had the right sign in 93% of pairs. The only three in oxides (Ga₂O₃ and ZnO) were all about 0.4 eV too shallow (34 to 71% of their depth). HSE06's gaps of GaN and AlN are 8% too narrow, and the other hybrids' 5 to 16% too wide. Oxides' gaps may be further off.", "relaxation_energies": "Missed. 20 were too large by 0.17 eV on average (53% of the measured mean), as an offset and not a factor, and the other hybrids' were larger still. In GaN about 0.07 eV of that comes from how the measured ones are defined. Changes within a host were good to 28%, and those over 0.1 eV had the right sign in 96% of pairs. Ten phonon energies were 37% too low, largely as they leave out the ions beyond the cell.", "light": "Missed. All 16 energies were too low, by 0.45 eV on average (17%; DD-r²SCAN's missed by 12% and HISS's by 11%) and by up to 1.3 in ZnO, though changes over 0.2 eV within a host all had the right sign. Ten widths in GaN were within 11% on average, but their order was unreliable.", "cross_sections": "Missed badly. 30 of 44 got a value. The 16 that release under three times their relaxation energy were off by a median factor of 10, and by up to 10⁵. The other 14 were off by a median factor of about 6,000, and by up to 10¹⁰ or more, nearly all too low, as were all 7 at attractive centres.", "barriers": "Missed. The cross-sections' own had a value for only 11, which missed by 0.02 eV on average, or as much as their size. Of the 16 classical barriers on the curves, 8 were under 0.1 eV, and the rest were 0.12 to 2.3 eV. So a high barrier or a small cross-section here doesn't show that the real capture is slow."}, "known_error": "A random sample, of 69 levels of 25 defects, was repeated in HSE06 in a cell about twice as large, at one k-point. In gaps over 2 eV the levels moved by 0.3% of the gap on average, the relaxation energies by 1.5% of their mean and the barriers by 5% of theirs. In narrower gaps those were 1.3%, 7% and 27%, the last mostly in a few cases. Cross-sections typically moved under twofold, but at worst by over 10⁵ (in Ge). By the later, fuller set of those repeats, about one in nine distances between the minima, and one in seven Huang–Rhys factors, moved by 10% or more. Searching 26 crossings in all coordinates changed their barriers by about 20% of their mean, and lowered 5 by over 0.1 eV. In a small cell, VASP's HSE06 repeated 172 sums of the two relaxation energies to 0.3% of their mean in the wider gaps, and to 0.5% in the narrower. In one more it ended in another electronic state, and was 55% higher. A barrier that rests on an extended curve is rough. Searching 47 defects again, with three times the random moves, found a state that was over 0.1 eV lower at 5 of their 154 stable charges (3%), all in oxides.", "definitions": "Q is the mass-weighted distance along the straight line from the higher charge's minimum (x = 0) to the lower's (x = 1). A charge's relaxation energy is its energy at the other's structure above its own minimum. Its phonon energy is from the cell's curvature along Q about that minimum, and its Huang–Rhys factor counts the phonons in its relaxation. A barrier on the curves is the least classical energy at which the two states meet, with the carrier at its band's edge. Tunnelling or a crossing off the line can make a real activation energy far lower, and a repulsive centre's field adds to it. Marcus's is (released − λ)²/4λ, for the mean relaxation energy λ, where the two are within twofold. A capture is inverted if it releases more than the final charge's relaxation energy. Light's energies are vertical ones, between the level and that band's edge. They're given where they lie in the gap and both charges keep the carrier on the defect, and don't show that it glows. A width is at half height, for a Gaussian. It takes one vibration along the line for all those in the cell, and so is narrower than they would give wherever soft and stiff ones both take part. A cross-section is for direct capture by many phonons alone, into one final structure, and is the coefficient over √(3kT/m), with the density-of-states mass. It leaves out capture through excited or hydrogen-like states, other vibrations, Auger capture and light, so a real one can be far larger. The carrier is taken to be in its band, though many oxides trap holes by themselves. A host's atom between the sites, with an empty site beside it, has sometimes just swung aside by about 1 Å, with its bonds whole. A small v is a vacancy.", "band_gap_eV": {"HSE06": 2.42, "DD-r²SCAN": 2.81, "HISS": 2.86, "r²SCAN": 1.87}, "level_above_valence_band_eV": {"HSE06": 0.7, "DD-r²SCAN": 0.87, "HISS": 0.83, "r²SCAN": 0.51}, "distance_between_the_minima_u½Å": {"HSE06": 3.51, "DD-r²SCAN": 3.54, "HISS": 3.04, "r²SCAN": 2.94}, "longest_move_of_an_atom_Å": {"HSE06": 0.12, "DD-r²SCAN": 0.14, "HISS": 0.12, "r²SCAN": 0.1}, "part_of_each_relaxation_energy_from_ions_beyond_the_cell_eV": 0.06, "states": [{"charge": 0, "net_spin_μB": 1, "structure_in_HSE06": "One Au lies on a 4-fold site of Zn, with 4 Se at 2.53 to 2.59 Å.", "relaxation_energy_eV": {"HSE06": 0.2, "DD-r²SCAN": 0.21, "HISS": 0.23, "r²SCAN": 0.15}, "phonon_energy_meV": {"HSE06": 10, "DD-r²SCAN": 10, "HISS": 13, "r²SCAN": 10}, "Huang_Rhys_factor": {"HSE06": 16.0, "DD-r²SCAN": 17.0, "HISS": 16.0, "r²SCAN": 12.0}}, {"charge": -1, "net_spin_μB": 0, "structure_in_HSE06": "One Au lies on a 4-fold site of Zn, with 4 Se at 2.56 to 2.57 Å.", "relaxation_energy_eV": {"HSE06": 0.23, "DD-r²SCAN": 0.24, "HISS": 0.26, "r²SCAN": 0.18}, "phonon_energy_meV": {"HSE06": 11, "DD-r²SCAN": 11, "HISS": 14, "r²SCAN": 11}, "Huang_Rhys_factor": {"HSE06": 18.0, "DD-r²SCAN": 18.0, "HISS": 16.0, "r²SCAN": 13.0}}], "electron_capture": {"reaction": "Au_Zn(0) + e⁻ → Au_Zn(-1)", "centre": "neutral", "energy_released_eV": {"HSE06": 1.72, "DD-r²SCAN": 1.94, "HISS": 2.03, "r²SCAN": 1.36}, "barrier_on_the_curves_eV": {"DD-r²SCAN": "over 2.5", "HISS": "over 2.5"}, "Marcus's_barrier_eV": {"HSE06": "over 2.5", "DD-r²SCAN": "over 2.5", "HISS": "over 2.5", "r²SCAN": 2.17}, "emitted_light_eV": {"HSE06": 1.49, "DD-r²SCAN": 1.71, "HISS": 1.78, "r²SCAN": 1.19}, "its_width_at_0_K_eV": {"HSE06": 0.14, "DD-r²SCAN": 0.15, "HISS": 0.16, "r²SCAN": 0.13}, "absorbed_light_that_frees_the_carrier_eV": {"HSE06": 1.92, "DD-r²SCAN": 2.15, "HISS": 2.27, "r²SCAN": 1.52}, "doubts_on_the_cross_section": "In HSE06 the capture releases over three times its relaxation energy, where one vibration gives far too little, and other routes usually take over. The coupling is that of one of several orbitals of nearly the same energy, so the carrier's own may differ.", "direct_multiphonon_cross_section_at_300_K_cm²": {"HSE06": "under 1e-24", "DD-r²SCAN": "under 1e-24", "HISS": "under 1e-24", "r²SCAN": "under 1e-24"}, "in_HSE06": {"coupling_eV_per_u½Å": 0.0033, "coupling_taken_at": "Au_Zn(-1)", "Sommerfeld_factor_at_300_K": 1.0}}, "hole_capture": {"reaction": "Au_Zn(-1) + h⁺ → Au_Zn(0)", "centre": "attractive", "energy_released_eV": {"HSE06": 0.7, "DD-r²SCAN": 0.87, "HISS": 0.83, "r²SCAN": 0.51}, "barrier_rests_on_an_extended_curve_in": "HSE06, DD-r²SCAN, HISS and r²SCAN", "Marcus's_barrier_eV": {"HSE06": 0.27, "DD-r²SCAN": 0.47, "HISS": 0.35, "r²SCAN": 0.18}, "emitted_light_eV": {"HSE06": 0.5, "DD-r²SCAN": 0.66, "HISS": 0.59, "r²SCAN": 0.36}, "its_width_at_0_K_eV": {"HSE06": 0.13, "DD-r²SCAN": 0.13, "HISS": 0.15, "r²SCAN": 0.12}, "absorbed_light_that_frees_the_carrier_eV": {"HSE06": 0.93, "DD-r²SCAN": 1.1, "HISS": 1.08, "r²SCAN": 0.69}, "doubts_on_the_cross_section": "In HSE06 the capture releases over three times its relaxation energy, where one vibration gives far too little, and other routes usually take over. An attractive centre often captures much faster through its hydrogen-like states.", "direct_multiphonon_cross_section_at_300_K_cm²": {"HSE06": 7.5e-18, "DD-r²SCAN": 9.6e-21, "HISS": 9.1e-19, "r²SCAN": 2.3e-16}, "its_range_among_the_hybrids_in_decades": 2.9, "in_HSE06": {"coupling_eV_per_u½Å": 0.011, "coupling_taken_at": "Au_Zn(0)", "Sommerfeld_factor_at_300_K": 9.2, "coefficient_at_300_K_cm³_per_s": 9.1e-11, "cross_section_cm²": {"150 K": 9.3e-20, "450 K": 9.5e-17}, "its_activation_energy_near_300_K_eV": 0.17}}, "agreement_between_methods": {"the_level_lies": {"in the gap's lower half": "HSE06, DD-r²SCAN, HISS and r²SCAN"}, "the_lower_barrier_on_the_curves_is": {"the hole's": "HSE06, DD-r²SCAN, HISS and r²SCAN"}, "the_electron's_capture_is": {"inverted": "HSE06, DD-r²SCAN, HISS and r²SCAN"}, "the_hole's_capture_is": {"inverted": "HSE06, DD-r²SCAN, HISS and r²SCAN"}, "range_of_λ_among_the_hybrids_as_percent_of_its_mean": 12}, "atoms_in_HSE06": {"orbital_that_takes_the_carrier": "By Löwdin's projections at x = 0.5 and one k-point, which can make like atoms differ, it has 24% on Au1 (mostly d), 24% on Se3 (mostly p), 12% on Se1 (mostly p) and 11% on Se2 (mostly p), and 6% on the half of the atoms that is furthest from the defect.", "bonds_and_near_distances_that_change_most_Å_from_0_to_-1": ["Zn3–Se3 2.466 → 2.405", "Zn4–Se3 2.466 → 2.405", "Zn1–Se1 2.460 → 2.405", "Zn2–Se2 2.459 → 2.405", "Se1–Au1 2.527 → 2.572", "Se2–Au1 2.528 → 2.572"], "columns": "atom | place at x = 0, in Å from the defect's middle | move to x = 1, in Å | moments at x = 0 and 1, in μB | Bader charges likewise", "nearest_atoms": ["Au1 | 0.00 0.00 0.00 | 0.00 0.00 0.11 | 0.29 0.00 | 0.11 0.00", "Se1 | 1.56 -1.50 -1.31 | -0.07 0.02 -0.07 | 0.11 0.00 | -0.68 -0.74", "Se2 | -1.50 1.56 -1.31 | 0.02 -0.07 -0.07 | 0.11 0.00 | -0.68 -0.74", "Se3 | 1.49 1.48 1.47 | 0.00 0.01 0.11 | 0.21 0.00 | -0.63 -0.74", "Se4 | -1.48 -1.49 1.52 | 0.00 0.00 0.06 | 0.04 0.00 | -0.74 -0.74", "Zn1 | 0.02 -2.83 -2.69 | 0.01 0.00 -0.04 | 0.01 0.00 | 0.85 0.85", "Zn2 | -2.83 0.02 -2.70 | 0.00 0.01 -0.04 | 0.01 0.00 | 0.85 0.85", "Zn3 | -0.01 2.83 2.90 | 0.04 0.01 0.04 | 0.01 0.00 | 0.85 0.85", "Zn4 | 2.83 -0.01 2.90 | 0.01 0.04 0.04 | 0.01 0.00 | 0.85 0.85", "Zn5 | -2.91 2.91 0.13 | 0.08 -0.07 -0.06 | 0.00 0.00 | 0.85 0.85", "Zn6 | 2.91 -2.91 0.13 | -0.07 0.08 -0.06 | 0.00 0.00 | 0.85 0.85"]}, "curves_in_HSE06": {"columns": "x | Q in u½Å | the cell's energy in eV above its own minimum, of Au_Zn(0) | of Au_Zn(-1). Brackets mark a point that the curve leaves out, as one charge's electrons are changing their state there or before it, and a dash one that wasn't obtained.", "points": ["-4.21 | -14.77 | 2.594 | 4.020", "-3.08 | -10.80 | 1.397 | 2.555", "-2.01 | -7.06 | 0.599 | 1.444", "-0.98 | -3.43 | 0.141 | 0.643", "0.00 | 0.00 | 0.000 | 0.169", "0.25 | 0.88 | 0.009 | 0.096", "0.50 | 1.76 | 0.037 | 0.043", "0.75 | 2.63 | 0.082 | 0.011", "1.00 | 3.51 | 0.144 | 0.000", "1.90 | 6.68 | (0.400) | 0.144", "2.84 | 9.96 | – | 0.606", "3.78 | 13.25 | – | 1.404", "4.76 | 16.70 | – | 2.601"]}, "host_crystal": {"primitive_cell_Å": ["2.8333 -2.8333 0.0000", "-2.8333 0.0000 -2.8333", "2.8333 2.8333 0.0000"], "supercell_matrix": [[-3, 0, 3], [-3, 0, -3], [-3, -6, -3]], "nearest_image_Å": 17, "means_over_directions_in_r²SCAN": {"optical_permittivity": 6.41, "static_permittivity": 9.46, "mean_longitudinal_optical_phonon_meV": 31}, "masses_of_one_band_and_valley_in_HSE06": {"electron": {"density_of_states": 0.13, "harmonic_mean": 0.13}, "hole": {"density_of_states": 0.92, "harmonic_mean": 0.28}}}, "run_times": ["HSE06 relaxation and search for lower electronic states in our DFT code, 3 runs (216 atoms): 29 to 52 s each on one H100.", "HSE06 in our DFT code: both charges' relaxations, the points of both curves, and the searches for lower electronic states (216 atoms): 377 s on one H100.", "HSE06 relaxation of the perfect supercell, and band edges in the primitive cell, in our DFT code (216 atoms): 13 s on one H100.", "HSE06 electron–phonon couplings with the band edges in our DFT code (216 atoms): 235 s on one H100.", "DD-r²SCAN in our DFT code: both charges' relaxations, the points of both curves, and the searches for lower electronic states (216 atoms): 568 s on one H100.", "DD-r²SCAN relaxation of the perfect supercell, and band edges in the primitive cell, in our DFT code (216 atoms): 17 s on one H100.", "HISS in our DFT code: both charges' relaxations, the points of both curves, and the searches for lower electronic states (216 atoms): 456 s on one H100.", "HISS relaxation of the perfect supercell, and band edges in the primitive cell, in our DFT code (216 atoms): 23 s on one H100.", "r²SCAN in our DFT code: both charges' relaxations, the points of both curves, and the searches for lower electronic states (216 atoms): 2,860 s on 32 vCPUs (AMD EPYC 9755).", "r²SCAN relaxation of the perfect supercell, and band edges in the primitive cell, in our DFT code (216 atoms): 50 s on 32 vCPUs (AMD EPYC 9755)."]}